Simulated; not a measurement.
{"formula": "BaSrRhCu", "space_group": "R3m", "property": "Bader charges", "method": {"name": "r²SCAN+rVV10, with Bader's analysis of the density", "program": "our DFT code", "known_error": "In our tests on over 100 crystals, our DFT code's and VASP's mean charges of an element differed by 0.01 e in the median, and by about 0.3 e at most, in perchlorates, where our DFT code's match a calculation with all the electrons."}, "notes": ["A Bader charge is not an oxidation state: in a salt it's usually smaller, and in an alloy it also counts how the atoms share the space.", "Our own script averages the atoms' charges, and gives any maximum of the density on a bond between two like atoms of a non-metal or metalloid to those atoms.", "Electrons between the atoms, as in an electride, count as an atom's unless the density has a maximum there."], "values": {"mean_charges_e": {"Ba": 0.89, "Sr": 0.87, "Rh": -1.25, "Cu": -0.51}, "mean_basin_volumes_Å3": {"Ba": 40.0, "Sr": 38.8, "Rh": 29.9, "Cu": 20.8}}, "structure": {"cell": {"a": 4.302, "c": 24.22}, "sites": [["Ba", "3a", 0, 0, 0], ["Sr", "3a", 0, 0, 0.1649], ["Rh", "3a", 0, 0, 0.7509], ["Cu", "3a", 0, 0, 0.4198]], "relaxed_in": "r²SCAN+rVV10", "starting_structure": "a calculated one from the Alexandria database"}, "ground_state": {"method": "r²SCAN+rVV10", "program": "our DFT code", "energy_above_hull_meV_per_atom": 0, "magnetic_order": "none"}, "run_times": {"this_property": ["Our DFT code, r²SCAN+rVV10 single point with Bader charges (4 atoms, 2,048 k-points): 63 s on 4 vCPUs (AMD EPYC)."]}}